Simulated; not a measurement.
{"formula": "KY2CuS4", "space_group": "Cmcm", "property": "elastic stiffness", "method": {"name": "r²SCAN, from the stresses under strains of about 1% with the atoms relaxed, at 0 K", "program": "dft", "known_error": "In our tests of r²SCAN on semiconductors and insulators without moments, the bulk modulus was typically 6% from the measured one (167 crystals), and the shear modulus 4%, mostly too high (57)."}, "notes": ["The constants are the independent ones, in Voigt's notation, with x along a and y in the plane of a and b.", "The first three moduli are a polycrystal's, as Hill's means of Reuss's and Voigt's bounds, and they give the sound speeds and the Debye temperature. The hydrostatic bulk modulus is a single crystal's, in the limit of zero pressure. The minimum conductivity is Cahill's estimate of what vibrations alone would carry in the same solid fully disordered, at high temperature, and isn't the crystal's.", "An elastically stable crystal can still have unstable vibrations.", "The remaining notes are on the crystal's structure and ground state.", "r²SCAN puts Cu's and Ag's filled d levels too high, so such a compound's gap is typically 0.6 to 1.1 eV too narrow, and can close."], "structure": {"cell": {"a": 3.951, "b": 13.459, "c": 13.687}, "sites": [["K", "4c", 0, 0.1089, 0.25], ["Y", "8f", 0, 0.3655, 0.0627], ["Cu", "4c", 0, 0.8371, 0.25], ["S", "4a", 0, 0, 0], ["S", "4c", 0, 0.4304, 0.25], ["S", "8f", 0, 0.2631, 0.6117]], "relaxed_in": "r²SCAN", "starting_structure": "a measured one from the Crystallography Open Database"}, "values": {"bulk_modulus_GPa": 57.7, "shear_modulus_GPa": 34.7, "young_modulus_GPa": 86.8, "poisson_ratio": 0.25, "elastically_stable": true, "elastic_constants_GPa": {"C11": 126, "C12": 34.2, "C13": 26.3, "C22": 86.6, "C23": 39.8, "C33": 109, "C44": 27.1, "C55": 33.0, "C66": 44.5}, "density_g_per_cm3": 3.73, "hydrostatic_bulk_modulus_GPa": 57.4, "bulk_modulus_bounds_GPa": [57.4, 58.0], "shear_modulus_bounds_GPa": [33.8, 35.7], "universal_anisotropy_index": 0.29, "bulk_over_shear_modulus": 1.66, "young_moduli_along_x_y_z_GPa": [111, 67.0, 90.0], "linear_compressibilities_along_x_y_z_per_TPa": [4.88, 7.15, 5.37], "longitudinal_sound_speed_km_per_s": 5.28, "transverse_sound_speed_km_per_s": 3.05, "mean_sound_speed_km_per_s": 3.39, "debye_temperature_K": 356, "minimum_lattice_thermal_conductivity_W_per_m_K": 0.79}, "ground_state": {"method": "r²SCAN", "program": "dft", "energy_above_hull_meV_per_atom": 0, "magnetic_order": "none"}, "run_times": {"this_property": ["r²SCAN relaxation in a fixed cell for the elastic constants, 7 runs (16 atoms, 80 k-points): from 8 s (3 steps) to 37 s (5 steps) on 16 vCPUs (AMD EPYC), summing to 2.4 min."]}}